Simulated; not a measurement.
{"formula": "CdTe", "space_group": "F-43m", "property": "a dopant's or impurity's charge states, levels and formation energy", "of": {"defect": "Sn on Cd's site"}, "series": ["Guests on Cd's site in CdTe (F-43m)", "Sn on Cd's site in different crystals"], "results": {"r²SCAN+rVV10": {"method": {"name": "r²SCAN+rVV10 supercell at one k-point, searched from several starting structures in PBEsol, corrected for its size, and set against HSE06's band edges, with the energies of the states that are stable or nearly so from a larger supercell of 128 atoms at four k-points", "program": "VASP 6.6.1 for the supercells and the alignment of the band edges, and our DFT code for the host's permittivities, gap in HSE06 and competing phases, with our own scripts for the search, the relaxations and the size correction", "known_error": "As it's run here, against 16 measured levels of s and p elements on a site (12 in Si or Ge), this method was 0.09 eV off on average, or 7% of the gap (34% at worst), where guessing mid-gap is 31% off. That passed our mark. It gave no value for 2 more. The tests of the method as it's run here weren't blind: the calculation, and our rules for which values count, were refined after results on those cases had been seen, though nothing was fitted to them. Formation energies were checked only for 8 interstitial 3d metals in Si, and were 0.43 eV (16%) from measured ones on average, and mostly too low.", "formation_energies": "They are VASP's, all lowered by 0.01 eV, which is our DFT code's difference from it on single points at a charge of +1, each with its own elements. That is because VASP's PAW files here are lighter."}, "values": {"host_band_gap_in_HSE06_eV": 1.57, "stable_charges": [2, 1, 0], "further_charges_may_be_stable": true, "transition_levels": [{"charges": "+2/+1", "above_valence_band_eV": 0.57, "below_conduction_band_eV": 1.0}, {"charges": "+1/0", "above_valence_band_eV": 0.98, "below_conduction_band_eV": 0.59}], "formation_energy_with_fermi_level_at_valence_band_top_eV": {"+2": -0.45, "+1": 0.13, "0": 1.11}, "formation_energy_with_fermi_level_in_mid_gap_eV": 0.91, "growth_for_these_energies": {"favours_the_defect": "most", "chemical_potentials_from_elements_at_0_K_eV": {"Sn": 0.0, "Cd": -0.47}, "in_equilibrium_with": ["solid SnTe from the Materials Project"]}, "unpaired_electrons": {"+2": 0, "+1": 1, "0": 0}}, "bader_charges": {"method": "Bader's partition of r²SCAN+rVV10's density in our DFT code, on VASP's structures and spins, in units of e. They are usually much smaller than formal charges.", "by_the_cell's_charge": {"+2": {"guest": 0.86, "atom_that_it_replaces": 0.61, "nearest_neighbours": [{"element": "Te", "count": 4, "mean_charge": -0.5, "in_the_perfect_crystal": -0.61}]}, "+1": {"guest": 0.76, "atom_that_it_replaces": 0.61, "nearest_neighbours": [{"element": "Te", "count": 4, "mean_charge": -0.56, "in_the_perfect_crystal": -0.61}]}, "0": {"guest": 0.7, "atom_that_it_replaces": 0.61, "nearest_neighbours": [{"element": "Te", "count": 4, "mean_charge": -0.63, "in_the_perfect_crystal": -0.61}]}}}, "second_code": {"method": "Our DFT code repeated the stable states in r²SCAN+rVV10 as single points on VASP's structures and spins, with its own PAW files and its own energies of the elements. It then searched each for a lower electronic state, with the spin free and the atoms held. The structures, the band edges, any change in a larger supercell and any hydrogen-like estimate are taken from the first calculation, so those aren't checked.", "levels_above_valence_band": {"(+2/+1)": {"VASP_eV": 0.57, "dft_eV": 0.59, "difference_as_percent_of_the_gap": 1.0}, "(+1/0)": {"VASP_eV": 0.98, "dft_eV": 0.99, "difference_as_percent_of_the_gap": 0.4}}, "formation_energy_from_the_elements_in_mid_gap": {"VASP_eV": 1.4, "dft_eV": 1.38, "difference_as_percent": -1.0}, "search_by_charge": {"+2": "It found no state more than 0.05 eV lower.", "+1": "It found no state more than 0.05 eV lower.", "0": "It found no state more than 0.05 eV lower."}}, "g0w0": {"method": "Our DFT code ran G₀W₀ from r²SCAN, without spin–orbit coupling, on the host's own cell, with a k-mesh of 4×4×4, and on the defect's closed shells, with the supercell's 54 sites and one k-point. A closed shell's quasiparticle gives the level with the atoms held, and our own code corrects that for the cell's size, taking its charge as a point. VASP's energy of the relaxation that follows is added where an electron leaves, and subtracted where one arrives. A level that takes several electrons at once is the mean of its steps. These levels weren't converged in the cell's size or checked against measurements, and a d or f level can depend strongly on the functional from which G₀W₀ starts.", "host's_gap_eV": 1.75, "levels": {"(+2/+1)": {"r²SCAN+rVV10's_level_as_percent_of_HSE06's_gap": 36, "G₀W₀'s_level_above_its_valence_band_eV": 0.72, "as_percent_of_its_gap": 41, "steps": [{"from_charge": 2, "to_charge": 1, "G₀W₀'s_level_with_the_atoms_held_eV": 0.97, "r²SCAN+rVV10's_relaxation_energy_eV": 0.28, "change_in_a_larger_supercell_eV": 0.03}]}, "(+1/0)": {"r²SCAN+rVV10's_level_as_percent_of_HSE06's_gap": 62, "G₀W₀'s_level_above_its_valence_band_eV": 1.07, "as_percent_of_its_gap": 61, "steps": [{"from_charge": 0, "to_charge": 1, "G₀W₀'s_level_with_the_atoms_held_eV": 0.72, "r²SCAN+rVV10's_relaxation_energy_eV": 0.28, "change_in_a_larger_supercell_eV": 0.08}]}}}}, "HSE06": {"method": {"name": "HSE06 supercell at one k-point, with the atoms relaxed from where r²SCAN+rVV10 left them after a search in PBEsol, and corrected for its size, with r²SCAN+rVV10's changes of energy in a larger supercell of 128 atoms at four k-points", "program": "Our DFT code, after the semilocal runs in VASP 6.6.1, with our own scripts for the search, the relaxations and the size correction", "known_error": "As it's run here, against 18 measured levels of s and p elements on a site (13 in Si or Ge), this method was 0.08 eV off on average, or 9% of the gap (36% at worst), and mostly too high, where guessing mid-gap is 32% off. That passed our mark. The tests of the method as it's run here weren't blind: the calculation, and our rules for which values count, were refined after results on those cases had been seen, though nothing was fitted to them."}, "values": {"host_band_gap_eV": 1.57, "stable_charges": [2, 1, 0], "further_charges_may_be_stable": true, "transition_levels": [{"charges": "+2/+1", "above_valence_band_eV": 0.66, "below_conduction_band_eV": 0.92}, {"charges": "+1/0", "above_valence_band_eV": 0.98, "below_conduction_band_eV": 0.6}], "capture_of_a_carrier": {"check_of_the_relaxation_energy": {"method": "r²SCAN+rVV10 in VASP, on its own structures, corrected for each cell's size", "in_the_first_supercell_at_one_k_point_eV": 0.28, "in_128_atoms_with_four_k_points_eV": 0.32}, "charge_before": 2, "captures": "electron", "zero_phonon_line_eV": 0.92, "relaxation_energy_eV": 0.35, "mean_phonon_energy_meV": 16, "huang_rhys_factor": 21.8, "classical_barrier_to_nonradiative_capture_eV": 0.23, "emission_peak_if_radiative_eV": 0.56, "emission_width_at_300_K_eV": 0.32}}}, "DD-RSH-CAM": {"method": {"name": "DD-RSH-CAM supercell at one k-point, with the atoms relaxed from where r²SCAN+rVV10 left them after a search in PBEsol, and corrected for its size, with r²SCAN+rVV10's changes of energy in a larger supercell of 128 atoms at four k-points", "program": "Our DFT code, after the semilocal runs in VASP 6.6.1, with our own scripts for the search, the relaxations and the size correction", "known_error": "As it's run here, against 16 measured levels of s and p elements on a site (13 in Si or Ge), this method was 0.10 eV off on average, or 10% of the gap (42% at worst), and mostly too high, where guessing mid-gap is 31% off. That passed our mark. It gave no value for 2 more. The tests of the method as it's run here weren't blind: the calculation, and our rules for which values count, were refined after results on those cases had been seen, though nothing was fitted to them."}, "values": {"host_band_gap_eV": 1.96, "stable_charges": [2, 1, 0], "further_charges_may_be_stable": true, "transition_levels": [{"charges": "+2/+1", "above_valence_band_eV": 0.88, "below_conduction_band_eV": 1.09}, {"charges": "+1/0", "above_valence_band_eV": 1.19, "below_conduction_band_eV": 0.78}], "capture_of_a_carrier": {"check_of_the_relaxation_energy": {"method": "r²SCAN+rVV10 in VASP, on its own structures, corrected for each cell's size", "in_the_first_supercell_at_one_k_point_eV": 0.28, "in_128_atoms_with_four_k_points_eV": 0.32}, "charge_before": 2, "captures": "electron", "zero_phonon_line_eV": 1.09, "relaxation_energy_eV": 0.36, "mean_phonon_energy_meV": 17, "huang_rhys_factor": 21.7, "classical_barrier_to_nonradiative_capture_eV": 0.37, "emission_peak_if_radiative_eV": 0.73, "emission_width_at_300_K_eV": 0.33}}}}, "formation_energy_from_the_elements_in_mid_gap": {"about": "The guest comes from its element at 0 K, and any atom that it replaces returns to its own, so no compound limits their chemical potentials. The Fermi level is in the middle of HSE06's gap, and each method has its own lowest charge there. The elements have r²SCAN's structures and magnetic orders in each method, but for weak moments and moves worth under 0.05 eV, and any change that r²SCAN found in a larger supercell is added in each. Unless it's noted otherwise, the r²SCAN and rev-vdW-DF2 values are VASP's, shifted by our DFT code's difference from it on single points in r²SCAN. The HSE06 value comes from the same code and supercells as its levels, with no dispersion forces. The rev-vdW-DF2 value comes from single points in VASP on r²SCAN's structures and spins, at each charge within 0.5 eV of the lowest in r²SCAN. HSE06's and rev-vdW-DF2's formation energies haven't been checked against measurements.", "r²SCAN+rVV10": {"program": "VASP, shifted towards our DFT code", "charge": 1, "energy_eV": 1.38}, "HSE06": {"program": "our DFT code", "charge": 1, "energy_eV": 1.53, "by_charge_with_fermi_level_at_valence_band_top_eV": {"+2": 0.08, "+1": 0.74, "0": 1.72}}, "rev-vdW-DF2": {"program": "VASP, shifted towards our DFT code", "charge": 1, "energy_eV": 1.14}, "agreement": {"on_the_sign": "they agree", "spread_eV": 0.39, "spread_as_percent_of_the_mean_size": 29}}, "explaining_quantities": {"about": "These are for the first supercell, and the charges that came out stable, except those whose energy is only an estimate. Each functional relaxes from the last one's structure, and stops once it's predicted to gain under 8 meV more (16 in r²SCAN, after its first step), so distances may be a few hundredths of an Å off its own minimum, or still the last one's. One k-point can split bonds that should be equal, by as much as 6% for a soft centre in a narrow gap, and so a splitting of that size doesn't show a real distortion. A guest's move off its site may be false too. Orbitals are Kohn–Sham ones at the supercell's one k-point, which misses the band edges, and count from that functional's own valence-band top with no correction for the cell's charge, so they aren't transition levels. The nearest atoms needn't all be bonded.", "host_band_edges_on_r²SCAN+rVV10's_structure_with_the_mean_potentials_aligned": {"r²SCAN+rVV10": {"valence_band_top_eV": 0.0, "conduction_band_bottom_eV": 1.17}, "HSE06": {"valence_band_top_eV": -0.25, "conduction_band_bottom_eV": 1.32}}, "host_static_permittivity_in_r²SCAN_principal_values": [10.4, 10.4, 10.4], "r²SCAN+rVV10": {"moments_and_shares": "within VASP's atomic spheres", "nearest_atoms_of_the_replaced_atom_Å": {"Te": [2.81, 2.82, 2.83, 2.83]}, "by_charge": {"+2": {"no_atom_moved_in_this_functional": true, "nearest_atoms_Å": {"Te": [2.82, 2.82, 2.83, 2.82]}, "guest_off_its_site_Å": 0.01, "largest_move_of_a_host_atom_Å": 0.11, "the_cell's_moment_μB": 0, "highest_filled_orbital": {"eV": -0.14, "percent_on_the_guest": 0}, "lowest_empty_orbital": {"eV": 0.78, "percent_on_the_guest": 28}}, "+1": {"no_atom_moved_in_this_functional": true, "nearest_atoms_Å": {"Te": [2.92, 2.92, 2.93, 2.93]}, "guest_off_its_site_Å": 0.03, "largest_move_of_a_host_atom_Å": 0.13, "the_cell's_moment_μB": 1, "moment_on_the_guest_μB": 0.14, "highest_filled_orbital": {"eV": 0.53, "percent_on_the_guest": 26}, "lowest_empty_orbital": {"eV": 0.93, "percent_on_the_guest": 26}}, "0": {"no_atom_moved_in_this_functional": true, "nearest_atoms_Å": {"Te": [3.03, 3.03]}, "guest_off_its_site_Å": 0.37, "largest_move_of_a_host_atom_Å": 0.39, "the_cell's_moment_μB": 0, "highest_filled_orbital": {"eV": 0.67, "percent_on_the_guest": 25}, "lowest_empty_orbital": {"eV": 2.12, "percent_on_the_guest": 2}}}}, "HSE06": {"moments_and_shares": "Hirshfeld's and Voronoi's, in our DFT code", "nearest_atoms_of_the_replaced_atom_Å": {"Te": [2.81, 2.82, 2.83, 2.83]}, "by_charge": {"+2": {"nearest_atoms_Å": {"Te": [2.79, 2.79, 2.8, 2.8]}, "guest_off_its_site_Å": 0.01, "largest_move_of_a_host_atom_Å": 0.11, "the_cell's_moment_μB": 0, "highest_filled_orbital": {"eV": -0.18, "percent_on_the_guest": 0}, "lowest_empty_orbital": {"eV": 1.35, "percent_on_the_guest": 19}}, "+1": {"nearest_atoms_Å": {"Te": [2.89, 2.89, 2.91, 2.91]}, "guest_off_its_site_Å": 0.03, "largest_move_of_a_host_atom_Å": 0.11, "the_cell's_moment_μB": 1, "moment_on_the_guest_μB": 0.15, "highest_filled_orbital": {"eV": 0.7, "percent_on_the_guest": 18}, "lowest_empty_orbital": {"eV": 1.37, "percent_on_the_guest": 18}}, "0": {"no_atom_moved_in_this_functional": true, "nearest_atoms_Å": {"Te": [3.03, 3.03]}, "guest_off_its_site_Å": 0.37, "largest_move_of_a_host_atom_Å": 0.39, "the_cell's_moment_μB": 0, "highest_filled_orbital": {"eV": 0.72, "percent_on_the_guest": 17}, "lowest_empty_orbital": {"eV": 2.57, "percent_on_the_guest": 2}}}}, "DD-RSH-CAM": {"moments_and_shares": "Hirshfeld's and Voronoi's, in our DFT code", "nearest_atoms_of_the_replaced_atom_Å": {"Te": [2.81, 2.82, 2.83, 2.83]}, "by_charge": {"+2": {"nearest_atoms_Å": {"Te": [2.78, 2.79, 2.79, 2.79]}, "guest_off_its_site_Å": 0.01, "largest_move_of_a_host_atom_Å": 0.11, "the_cell's_moment_μB": 0, "highest_filled_orbital": {"eV": -0.19, "percent_on_the_guest": 0}, "lowest_empty_orbital": {"eV": 1.69, "percent_on_the_guest": 19}}, "+1": {"nearest_atoms_Å": {"Te": [2.87, 2.88, 2.9, 2.9]}, "guest_off_its_site_Å": 0.03, "largest_move_of_a_host_atom_Å": 0.1, "the_cell's_moment_μB": 1, "moment_on_the_guest_μB": 0.17, "highest_filled_orbital": {"eV": 0.82, "percent_on_the_guest": 19}, "lowest_empty_orbital": {"eV": 1.75, "percent_on_the_guest": 19}}, "0": {"no_atom_moved_in_this_functional": true, "nearest_atoms_Å": {"Te": [3.03, 3.03]}, "guest_off_its_site_Å": 0.37, "largest_move_of_a_host_atom_Å": 0.39, "the_cell's_moment_μB": 0, "highest_filled_orbital": {"eV": 0.81, "percent_on_the_guest": 18}, "lowest_empty_orbital": {"eV": 2.95, "percent_on_the_guest": 3}}}}}, "structure": {"host": {"relaxed_in": "r²SCAN+rVV10", "relaxed_by": "our DFT code", "cell": {"a": 6.517}, "sites": [["Cd", "4a", 0, 0, 0], ["Te", "4c", 0.25, 0.25, 0.25]], "starting_structure": "a measured one from the Crystallography Open Database"}, "defect_in_r²SCAN+rVV10": {"supercell_vectors_Å": [[9.775, 0.0, -9.775], [0.0, 9.775, -9.775], [9.775, 9.775, 0.0]], "the_16_nearest_atoms_from_the_guest_by_charge_Å": {"+2": [["Te", 1.63, 1.61, 1.64], ["Te", -1.64, 1.6, -1.64], ["Te", -1.62, -1.65, 1.62], ["Te", 1.62, -1.65, -1.62], ["Cd", 3.3, 3.3, -0.07], ["Cd", 0.07, 3.29, -3.31], ["Cd", 3.3, -3.31, 0.08], ["Cd", -3.31, 0.06, 3.3], ["Cd", -3.31, 3.29, 0.06], ["Cd", -3.3, -3.31, -0.08], ["Cd", 3.3, -0.09, 3.31], ["Cd", -0.09, 3.3, 3.31], ["Cd", 3.31, 0.07, -3.31], ["Cd", 0.08, -3.31, 3.31], ["Cd", -3.31, -0.1, -3.31], ["Cd", -0.07, -3.32, -3.3]], "+1": [["Te", 1.66, 1.72, 1.67], ["Te", -1.67, 1.71, -1.67], ["Te", -1.71, -1.66, 1.71], ["Te", 1.71, -1.66, -1.71], ["Cd", -3.29, -3.25, -0.05], ["Cd", 3.29, -3.26, 0.04], ["Cd", -0.03, -3.27, -3.29], ["Cd", -3.28, -0.02, -3.28], ["Cd", 0.03, -3.26, 3.3], ["Cd", 3.28, 0.0, 3.29], ["Cd", -3.32, 0.07, 3.3], ["Cd", 3.3, 0.08, -3.32], ["Cd", 0.04, 3.33, -3.31], ["Cd", 3.29, 3.35, -0.05], ["Cd", -0.07, 3.34, 3.3], ["Cd", -3.31, 3.33, 0.04]], "0": [["Te", -1.54, 2.05, -1.54], ["Te", 1.65, 1.91, 1.61], ["Te", 2.02, -1.4, -1.76], ["Te", -1.77, -1.41, 2.01], ["Cd", -3.2, -2.93, 0.15], ["Cd", 0.18, -2.94, -3.21], ["Cd", -3.14, 0.39, -3.15], ["Cd", 0.09, -2.96, 3.41], ["Cd", 3.44, -2.97, 0.06], ["Cd", 3.31, 0.34, 3.28], ["Cd", -3.27, 0.42, 3.47], ["Cd", 3.49, 0.42, -3.27], ["Cd", 0.15, 3.62, -3.16], ["Cd", -3.17, 3.62, 0.14], ["Cd", 0.07, 3.55, 3.3], ["Cd", 3.33, 3.57, 0.04]]}}}, "notes": {"on all the methods": ["Charges from +2 to 0 were calculated, in a supercell of 54 atoms whose images lie 13.8 Å apart. There, at one mean-value k-point, away from Γ, VASP relaxed 25 defect structures with PBEsol, and then, with r²SCAN+rVV10, the best at each charge that the defect held. A relaxation stops, often at its first step in the second functional, once it is predicted to gain under 4 meV more in the first or 8 meV in the second (16 after its first step), and that gain is counted. One that runs out of steps may have up to 50 meV left. The size correction (after Kumagai and Oba) uses a static permittivity of 10.4. Of the structures in PBEsol, 12 began from random distortions, at charges of +2, +1 and 0. Where PBEsol left other forms near the best there, the lowest few were relaxed in r²SCAN+rVV10 too. Last, two in PBEsol began from the best structure of a nearby charge. That stage found no clearly lower state that is counted. Since the first supercell's size can decide between close structures, two more of them, at a charge of 0, were relaxed in r²SCAN+rVV10 in a larger one too. No clearly lower state came of that.", "No run was made at a negative charge, since the search stops where PBEsol shows no level of the defect's own for more electrons, so such a state isn't ruled out.", "Only the nearest neighbours are listed, so longer bonds may be left out.", "Every value leaves out spin–orbit coupling, which in r²SCAN+rVV10 narrows the host's gap by 0.26 eV (22%).", "The host was relaxed with its symmetry kept. On a coarser k-mesh that both codes took, VASP's gap with the supercell's PAW files differs from our DFT code's in HSE06 by −0.092 eV (−5.8%), and in DD-RSH-CAM by −0.060 eV (−3.1%). The conduction-band bottom is set by our DFT code's gap, so depths below it from VASP's cells would change by as much against VASP's own.", "DD-RSH-CAM's share of exact exchange comes from the electronic permittivity in r²SCAN, and wasn't made self-consistent. Fitted to the screening in the random-phase approximation on r²SCAN's bands, its inverse range is 1.14 Å⁻¹.", "The search can still miss a lower structure. In 91 settled defects of a random sample, twelve further random starting structures at each charge that they held lowered the least energy at some Fermi level by over 0.1 eV in 11, in r²SCAN's first supercell. The median of those falls was 0.4 eV (17% of the gap), and the largest 1.9 eV. Counting unstable charges too, 27 of 424 states fell by over 0.1 eV. This record's values include no such further random structures.", "To scale any error here, 0.1 eV is 6.3% of this crystal's gap in HSE06. The tests and other runs of ours that the methods' notes cite mostly used earlier builds of the programs."], "on r²SCAN+rVV10": ["Aligned by the mean electrostatic potential, HSE06's valence-band top lies 0.25 eV below r²SCAN+rVV10's, and its conduction-band bottom 0.15 eV above r²SCAN+rVV10's, whose gap is 1.17 eV with the supercell's settings. Unless it is said below, a deep level stays put while those edges move, so its depth changes by that edge's shift.", "With r²SCAN+rVV10, VASP also relaxed the states that are stable or nearly so in a larger supercell, of 128 atoms whose images lie 18.4 Å apart, and corrected them likewise. That changed their energies by −0.02 eV at +2, +0.01 eV at +1 and +0.09 eV at 0. In that cell they and the perfect crystal were last relaxed with four k-points in place of one, which by itself changed their energies by up to 0.03 eV. The results include those changes, while the structures and the relaxation that follows a capture are the first cell's. Any other charge takes the change of the nearest one that was repeated. Counting from the valence-band top, the first cell alone gave (+2/+1) at 0.54 eV; (+1/0) at 0.90 eV.", "At a charge of +2, it has 4 Te at 2.82 Å, where Cd had 4 Te at 2.82 Å. At a charge of +1, with one unpaired electron and 87% of the atoms' spin on one Sn and four Te, it has 4 Te at 2.93 Å, where Cd had 4 Te at 2.82 Å.", "At a charge of 0 the defect can capture a hole from the valence-band top, which frees 0.98 eV. The atoms then move, by 8.0 amu^½ Å in mass-weighted distance, and give 0.28 eV to phonons, so the emission peaks at 0.70 eV. Of that relaxation, 0.06 eV is the correction for the cell's size, mostly for the ions' polarisation beyond it. The motion and its forces are only those within the cell. By the forces that set off that motion, the phonons' mean energy is 14 meV, and so the Huang–Rhys factor is 20. That makes the band 0.15 eV wide at half its height in the cold, and 0.29 eV at 300 K. The two states' parabolas cross 0.45 eV up, which is the classical barrier to capture without light. Any error in HSE06's gap passes into these energies. Stiff modes rule the phonons' mean energy, so the Huang–Rhys factor is a lower bound. In our tests of an earlier version of this method in GaN, emission peaks were 0.15 to 0.9 eV too low, or 4 to 26% of its gap.", "With the Fermi level less than 0.22 eV above the valence-band top its energy is below zero, so it would form until it had pushed the Fermi level back.", "The chemical potentials rest on energies at 0 K in r²SCAN+rVV10, by our DFT code, of the elements, the host and any competing phases, each relaxed within its symmetry and searched for lower magnetic states in small cells. Those phases were picked from lists of known and predicted crystals by earlier calculations and learned potentials' estimates, so one may have been missed. Unmeasured cells that seem to be only the host with a little of the guest weren't counted.", "The formation energy depends only on the difference between the two chemical potentials, and other pairs may give the same."], "on HSE06": ["Our DFT code then relaxed the perfect cell and three of the defect's structures in HSE06, on the same lattice but without dispersion forces. The perfect cell's atoms hardly moved. The valence-band top is the perfect cell's highest level, moved by HSE06's step from its k-point to the true top, and the gap of 1.6 eV is HSE06's by our DFT code.", "At each structure's end our DFT code searched for a lower electronic state, with the net spin free. The atoms were held in that search, so it can miss a state that is lower only once they have moved. For the states that count it found none more than 0.03 eV lower.", "With r²SCAN+rVV10, VASP also relaxed the states that are stable or nearly so in a larger supercell, of 128 atoms whose images lie 18.4 Å apart, and corrected them likewise. That changed their energies by −0.02 eV at +2, +0.01 eV at +1 and +0.09 eV at 0. In that cell they and the perfect crystal were last relaxed with four k-points in place of one, which by itself changed their energies by up to 0.03 eV. HSE06 wasn't run in that cell, and its energies at those charges are given the same changes. Any other charge takes the change of the nearest one that was repeated.", "As the Fermi level rises through the gap, the defect's charge goes from +2 to +1, then 0. (+2/+1) lies 0.66 eV above the valence-band top and 0.92 eV below the conduction-band bottom. (+1/0) lies 0.98 eV above the valence-band top and 0.60 eV below the conduction-band bottom. No negative state was found to be stable in the gap.", "Counting from the valence-band top, the study from r²SCAN+rVV10's energies, in the same gap, has (+2/+1) at 0.57 eV; (+1/0) at 0.98 eV.", "At a charge of +2, it has 4 Te at 2.79 Å, where Cd had 4 Te at 2.82 Å. At a charge of +1, with one unpaired electron and 79% of the atoms' spin on four Te and one Sn, it has 4 Te at 2.90 Å, where Cd had 4 Te at 2.82 Å.", "The defect's own relaxation in HSE06 gained 0.02 eV at +2, 0.00 eV at +1 and 0.00 eV at 0.", "At a charge of +2 the defect can capture an electron from the conduction-band bottom, which frees 0.92 eV. The atoms then move, by 3.3 amu^½ Å in mass-weighted distance, and give 0.35 eV to phonons, so the emission peaks at 0.56 eV. Of that relaxation, 0.05 eV is the correction for the cell's size, mostly for the ions' polarisation beyond it. The motion and its forces are only those within the cell. By the forces that set off that motion, the phonons' mean energy is 16 meV, and so the Huang–Rhys factor is 22. That makes the band 0.18 eV wide at half its height in the cold, and 0.32 eV at 300 K. The two states' parabolas cross 0.23 eV up, which is the classical barrier to capture without light. Any error in HSE06's gap passes into these energies. Stiff modes rule the phonons' mean energy, so the Huang–Rhys factor is a lower bound. This hybrid's light, as it's calculated here, wasn't checked against measurement."], "on DD-RSH-CAM": ["Our DFT code then relaxed the perfect cell and three of the defect's structures in DD-RSH-CAM, on the same lattice but without dispersion forces. The perfect cell's atoms hardly moved. The valence-band top is the perfect cell's highest level, moved by DD-RSH-CAM's step from its k-point to the true top, and the gap of 2.0 eV is DD-RSH-CAM's by our DFT code. DD-RSH-CAM's share of exact exchange falls from 100% at short range to 13% at long range, which is the inverse of the crystal's electronic permittivity, and is half way between at 0.4 Å.", "At each structure's end our DFT code searched for a lower electronic state, with the net spin free. The atoms were held in that search, so it can miss a state that is lower only once they have moved. For the states that count it found none more than 0.03 eV lower.", "With r²SCAN+rVV10, VASP also relaxed the states that are stable or nearly so in a larger supercell, of 128 atoms whose images lie 18.4 Å apart, and corrected them likewise. That changed their energies by −0.02 eV at +2, +0.01 eV at +1 and +0.09 eV at 0. In that cell they and the perfect crystal were last relaxed with four k-points in place of one, which by itself changed their energies by up to 0.03 eV. DD-RSH-CAM wasn't run in that cell, and its energies at those charges are given the same changes. Any other charge takes the change of the nearest one that was repeated.", "As the Fermi level rises through the gap, the defect's charge goes from +2 to +1, then 0. (+2/+1) lies 0.88 eV above the valence-band top and 1.09 eV below the conduction-band bottom. (+1/0) lies 1.19 eV above the valence-band top and 0.78 eV below the conduction-band bottom. No negative state was found to be stable in the gap.", "Counting from the valence-band top, the study from r²SCAN+rVV10's energies, in HSE06's gap of 1.6 eV, has (+2/+1) at 0.57 eV; (+1/0) at 0.98 eV. That puts (+2/+1) 1.00 eV and (+1/0) 0.59 eV below HSE06's conduction-band bottom.", "At a charge of +2, it has 4 Te at 2.79 Å, where Cd had 4 Te at 2.82 Å. At a charge of +1, with one unpaired electron and 79% of the atoms' spin on four Te and one Sn, it has 4 Te at 2.89 Å, where Cd had 4 Te at 2.82 Å.", "The defect's own relaxation in DD-RSH-CAM gained 0.02 eV at +2, 0.01 eV at +1 and 0.00 eV at 0.", "At a charge of +2 the defect can capture an electron from the conduction-band bottom, which frees 1.09 eV. The atoms then move, by 3.2 amu^½ Å in mass-weighted distance, and give 0.36 eV to phonons, so the emission peaks at 0.73 eV. Of that relaxation, 0.05 eV is the correction for the cell's size, mostly for the ions' polarisation beyond it. The motion and its forces are only those within the cell. By the forces that set off that motion, the phonons' mean energy is 17 meV, and so the Huang–Rhys factor is 22. That makes the band 0.18 eV wide at half its height in the cold, and 0.33 eV at 300 K. The two states' parabolas cross 0.37 eV up, which is the classical barrier to capture without light. Any error in DD-RSH-CAM's gap passes into these energies. Stiff modes rule the phonons' mean energy, so the Huang–Rhys factor is a lower bound. This hybrid's light, as it's calculated here, wasn't checked against measurement."]}, "run_times": ["HSE06 single point, with a search for lower states, in our DFT code, 2 runs (54 atoms): 290 to 442 s each on 8 vCPUs (AMD EPYC).", "HSE06 relaxation, with a search for lower states, in our DFT code, 4 runs (54 atoms): 151 to 1,525 s each on 8 vCPUs (AMD EPYC, Intel Xeon).", "HSE06 band edges of the host in our DFT code (2 atoms): 4 s on 16 vCPUs (AMD EPYC).", "DD-RSH-CAM single point, with a search for lower states, in our DFT code, 2 runs (54 atoms): 529 to 788 s each on 8 vCPUs (AMD EPYC).", "DD-RSH-CAM relaxation, with a search for lower states, in our DFT code, 4 runs (54 atoms): 184 to 2,787 s each on 8 vCPUs (AMD EPYC, Intel Xeon).", "DD-RSH-CAM band edges of the host in our DFT code (2 atoms): 7 s on 16 vCPUs (AMD EPYC).", "HSE06 single point of a reference in our DFT code, 2 runs (2 atoms): 12 to 17 s each on 8 vCPUs (AMD EPYC).", "r²SCAN+rVV10 single point, with a search for lower states, in our DFT code, 4 runs (54 atoms): 52 to 186 s each on 8 vCPUs (AMD EPYC).", "r²SCAN+rVV10 single point of a reference in our DFT code, 2 runs (2 atoms): 4 to 8 s each on 8 vCPUs (AMD EPYC).", "G₀W₀ of the host in our DFT code (2 atoms): 11 s on 16 vCPUs (AMD EPYC).", "G₀W₀ of a doped supercell in our DFT code, 2 runs (54 atoms): 126 to 342 s each on 16 vCPUs (AMD EPYC, Intel Xeon)."]}